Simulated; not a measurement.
{"molecule": "Ti(CH2tBu)Cl3", "what": "How trichloro(neopentyl)titanium ionises, takes up an electron and breaks into ions, in the gas", "formula": "C5H11Cl3Ti", "ligands": {"CH2tBu": "neopentyl"}, "about": "Each species is calculated as one molecule in vacuum, in its lowest form found. Molecules are chosen to fill series, and some have never been made.", "series": ["The ions of M(CH2tBu)Cl3, in the gas", "The ions of TiCl3X, in the gas", "Ions by the loss of CH2tBu from M(CH2tBu)Cl3, in the gas", "Ions by the loss of X from TiCl3X, in the gas", "Ions by the loss of Cl from M(CH2tBu)Cl3, in the gas", "Ions by the loss of Cl from TiCl3X, in the gas"], "method": {"program": "PySCF 2.15.1, with density fitting. Our own code converges most of its orbitals, by direct minimisation, moves the atoms, and does some of its sums in a faster order.", "structures": "Relaxed in ωB97X-D3(BJ) and def2-TZVP (def2-SVP on C and H past 12 atoms), with core potentials beyond Kr, and with diffuse s and p functions for an anion. Differences of its forces gave the harmonic vibrations. Hirshfeld's charges and spins rest on spherical, spin-restricted Hartree–Fock atoms in their ground configurations, with fractional fillings.", "search": "A neutral's shapes, conformers and spins were searched with the learned potential OrbMol-v2, and then with DFT. Each ion was relaxed in its likely spins, first in def2-SVP, from the neutral's structure, from forms that the potential proposed and, with up to 8 atoms, from stretched and bent ones. It's the lowest form that any start reached, even if its bonds changed. Other isomers weren't searched for, and may lie lower. For Ti(CH2tBu)Cl2, a low form with other bonds that the search had passed over was then tried in ωB97M-V. Whatever its spin, such a further form is given only if, with the shared terms, it's over 0.05 eV below the first in ωB97M-V, and below it in another functional too.", "energies": "Differences of single points on those structures, with all electrons and scalar relativity (X2C), in x2c-TZVPPall with diffuse s, p and d functions (on H, x2c-TZVPall with a diffuse s). Each electronic state is the lowest found in ωB97X-D3(BJ), and the other methods start from it. Open shells are unrestricted, and so is a singlet where that was found to lower it. The main method is ωB97M-V, whose VV10 term is added after convergence, and B2GP-PLYP is a double hybrid. Each species has the spin that is lowest in ωB97M-V, unless all three other functionals put another lower. PBE0, and r²SCAN more so, tend to spread a hole or an extra electron too widely, which makes such ions too stable. An anion counts only if it holds its electron, in ωB97M-V and at its own structure, since the energy of one that doesn't depends on the basis.", "shared_terms": "Every method's value includes the same spin–orbit shift, from two-component X2C with Boettger's screening, in a split-valence basis, with 30% exact and 70% non-collinear Slater exchange, whose spin part is scaled where a transition metal's spin would otherwise change. In tests that scaling itself lowered a state by up to 0.14 eV (2% of an ionisation energy), and which states had it isn't recorded. The shift can also miss much of a degenerate level's lowering, which matters most in small radicals of heavy metals. Adiabatic values and thresholds are for 0 K, with the same unscaled zero-point energies. Vertical ones have none. An affinity is positive where the anion lies below the neutral.", "neutrals_whose_search_was_refined_in_PBE0-D3(BJ)_in_dft": ["Ti(CH2tBu)Cl3", "TiCl3", "CH2tBu"]}, "checks_against_measurements": ["On 24 measured vertical ionisation energies of transition metals' compounds (d⁰ and d¹⁰ halides and oxides, metallocenes and two carbonyls), ωB97M-V is off by a mean of 0.22 eV (2.3%), which passes the limit of 5% that was set beforehand, as do its trends. It had no case like this one, so this counts as unchecked.", "On 23 measured adiabatic ionisation energies of transition metals' compounds (small oxides, carbonyls, Cp compounds and three monofluorides), ωB97M-V is off by a mean of 0.22 eV (2.9%), which passes the limit of 5% that was set beforehand, as do its trends. It had no case like this one, so this counts as unchecked.", "On 36 measured adiabatic electron affinities of transition metals' compounds (mostly oxides and carbonyls, with only two halides), ωB97M-V is off by a mean of 0.20 eV (9.8%), which passes the limit of 12% that was set beforehand, as do its trends. It had no case like this one, so this counts as unchecked.", "On 14 measured vertical detachment energies (two thirds of them of metal halides' closed-shell anions), ωB97M-V is off by a mean of 0.13 eV (2.7%), but that is too few to judge. It gave no value for 1 more. Its mean signed error is -2.0%, and its largest is 0.22 eV. Its differences between related molecules are 17% off, and 5 of the 5 that are clearly not zero have the right sign. The other methods' mean errors are PBE0-D3(BJ) 11.1% on 14, r²SCAN-D4 15.0% on 14, B2GP-PLYP-D3(BJ) 5.4% on 14, CCSD(T) 1.2% on 14.", "On 16 measured thresholds of dissociative ionisation (of halomethanes, three hydrides and three carbonyls), ωB97M-V is off by a mean of 0.25 eV (2.1%), which passes the limit of 3% that was set beforehand, as do its trends. It had no case like this one, so this counts as unchecked.", "Vertical affinities and the other thresholds have no check of their own."], "check_of_the_search": "120 of these molecules, of up to 25 atoms, were drawn at random and calculated again from other starts, with twice the search. Of 63 main-group ones, 59 kept their ionisation energies and adiabatic affinity within 0.05 eV (about 0.5% of an ionisation energy), and in 1 a value changed by over 0.2 eV or only one search found the ion. Of 57 with a transition metal, 54 kept their ionisation energies and adiabatic affinity within 0.05 eV (about 0.5% of an ionisation energy), and in none a value changed by over 0.2 eV or only one search found the ion.", "check_in_a_second_code": "Psi4 1.11 repeated ωB97M-V's single points for 56 small molecules drawn at random, from its own first guess and with no search for the electronic state. Of 99 adiabatic ionisation energies and affinities, 88 agree within 0.02 eV (about 0.2% of an ionisation energy, or 1% of an affinity), and 9 differ by over 0.1 eV. In 8 of those Psi4's total energies are the higher, as they would be if it stopped in a higher state. The median difference is 0.3 meV. ", "doubts": ["For 53 smaller compounds of Ti(IV), ωB97M-V's adiabatic affinities were a median 0.24 eV (14%) above CCSD(T)'s, its covalent bond energies 0.31 eV (8%) below, and its thresholds of attachment 0.37 eV (15%) below. The double hybrid's medians were within about 0.1 eV."], "ionisation": {"vertical_ionisation_energy": {"eV": {"ωB97M-V": 9.9, "PBE0-D3(BJ)": 9.64, "r²SCAN-D4": 9.43, "B2GP-PLYP-D3(BJ)": 9.7}, "agreement": "They agree on its sign, and span 0.47 eV (5% of ωB97M-V's).", "of_which_eV": {"spin–orbit": 0.0}}, "adiabatic_ionisation_energy": {"eV": {"ωB97M-V": 9.1, "PBE0-D3(BJ)": 8.88, "r²SCAN-D4": 8.73, "B2GP-PLYP-D3(BJ)": 8.94}, "agreement": "They agree on its sign, and span 0.37 eV (4% of ωB97M-V's).", "of_which_eV": {"zero-point": -0.03, "spin–orbit": 0.0}}, "the_ion's_relaxation_from_the_neutral's_structure_in_ωB97M-V_eV": -0.76, "the_orbital_that_is_emptied_in_ωB97M-V": {"percent_on": {"C 2p": 61, "Ti 3d": 23, "H 1s": 6}, "rms_radius_Å": 1.8, "without_that_electron_it_is_a": "doublet"}}, "attachment": {"vertical_electron_affinity": {"eV": {"ωB97M-V": 1.93, "PBE0-D3(BJ)": 1.76, "r²SCAN-D4": 1.43, "B2GP-PLYP-D3(BJ)": 1.59}, "agreement": "They agree on its sign, and span 0.50 eV (26% of ωB97M-V's).", "of_which_eV": {"spin–orbit": 0.0}}, "adiabatic_electron_affinity": {"eV": {"ωB97M-V": 2.49, "PBE0-D3(BJ)": 2.26, "r²SCAN-D4": 1.95, "B2GP-PLYP-D3(BJ)": 2.11}, "agreement": "They agree on its sign, and span 0.54 eV (22% of ωB97M-V's).", "of_which_eV": {"zero-point": 0.05, "spin–orbit": 0.0}}, "anion's_vertical_detachment_energy": {"eV": {"ωB97M-V": 2.89, "PBE0-D3(BJ)": 2.66, "r²SCAN-D4": 2.26, "B2GP-PLYP-D3(BJ)": 2.49}, "agreement": "They agree on its sign, and span 0.63 eV (22% of ωB97M-V's).", "of_which_eV": {"spin–orbit": 0.0}}, "the_ion's_relaxation_from_the_neutral's_structure_in_ωB97M-V_eV": -0.51, "the_extra_electron's_orbital_in_the_relaxed_anion_in_ωB97M-V": {"percent_on": {"Ti 3d": 79, "Cl 3p": 12, "beyond the free atoms' filled and partly filled shells": 7}, "rms_radius_Å": 1.3, "without_that_electron_it_is_a": "singlet"}}, "breaking": {"a_threshold_is": "The least energy that an electron has to bring, for two parts at rest in their lowest forms. An ion can appear later than that, since no barrier or rate of breaking is calculated, and attachment happens only at the molecule's resonances, which aren't calculated either. A negative threshold means that the step gives out energy. To break a bond into neutrals or an ion pair, an electron usually has to excite the molecule first, which can take several eV more than the energy given. Only the breaks that are listed were calculated, and another, such as one within a ligand or the loss of H2 or HX, may need less.", "breaks": [{"parts": [{"species": "TiCl3", "name": "titanium trichloride", "spins": {"TiCl3": "doublet", "TiCl3⁺": "singlet", "TiCl3⁻": "triplet"}, "in_ωB97M-V_eV": {"adiabatic ionisation energy": 9.18, "adiabatic electron affinity": 2.18}}, {"species": "CH2tBu", "name": "neopentyl radical", "spins": {"CH2tBu": "doublet", "CH2tBu⁺": "singlet", "CH2tBu⁻": "singlet"}, "in_ωB97M-V_eV": {"adiabatic ionisation energy, to CH2tBu⁺ (rearranged)": 6.37, "adiabatic electron affinity": 0.12}, "notes": ["CH2tBu⁺ has 1 stretched or broken C–C bond (2.40 Å) and 1 new C–C contact at a bonding distance (1.57 Å)."]}], "thresholds": [{"bond dissociation energy at 0 K": "Ti(CH2tBu)Cl3 → TiCl3 + CH2tBu", "eV": {"ωB97M-V": 2.03, "PBE0-D3(BJ)": 2.08, "r²SCAN-D4": 2.2, "B2GP-PLYP-D3(BJ)": 2.31}, "agreement": "They agree on its sign, and span 0.28 eV (14% of ωB97M-V's).", "of_which_eV": {"zero-point": -0.13, "spin–orbit": 0.0}}, {"dissociative ionisation": "e⁻ + Ti(CH2tBu)Cl3 → TiCl3⁺ + CH2tBu + 2 e⁻", "eV": {"ωB97M-V": 11.21, "PBE0-D3(BJ)": 11.06, "r²SCAN-D4": 10.86, "B2GP-PLYP-D3(BJ)": 11.07}, "agreement": "They agree on its sign, and span 0.35 eV (3% of ωB97M-V's).", "of_which_eV": {"zero-point": -0.1, "spin–orbit": 0.0}, "dissociation_energy_of_Ti(CH2tBu)Cl3⁺_into_these_in_ωB97M-V_eV": 2.1}, {"dissociative ionisation": "e⁻ + Ti(CH2tBu)Cl3 → TiCl3 + CH2tBu⁺ (rearranged) + 2 e⁻", "eV": {"ωB97M-V": 8.4, "PBE0-D3(BJ)": 8.5, "r²SCAN-D4": 8.67, "B2GP-PLYP-D3(BJ)": 8.77}, "agreement": "They agree on its sign, and span 0.37 eV (4% of ωB97M-V's).", "of_which_eV": {"zero-point": -0.08, "spin–orbit": 0.0}, "dissociation_energy_of_Ti(CH2tBu)Cl3⁺_into_these_in_ωB97M-V_eV": -0.71}, {"dissociative attachment": "e⁻ + Ti(CH2tBu)Cl3 → TiCl3⁻ + CH2tBu", "eV": {"ωB97M-V": -0.15, "PBE0-D3(BJ)": 0.05, "r²SCAN-D4": 0.36, "B2GP-PLYP-D3(BJ)": 0.31}, "agreement": "They disagree on its sign, and span 0.51 eV (340% of ωB97M-V's).", "of_which_eV": {"zero-point": -0.15, "spin–orbit": 0.0}, "dissociation_energy_of_Ti(CH2tBu)Cl3⁻_into_these_in_ωB97M-V_eV": 2.34}, {"dissociative attachment": "e⁻ + Ti(CH2tBu)Cl3 → TiCl3 + CH2tBu⁻", "eV": {"ωB97M-V": 1.91, "PBE0-D3(BJ)": 2.12, "r²SCAN-D4": 2.24, "B2GP-PLYP-D3(BJ)": 2.28}, "agreement": "They agree on its sign, and span 0.37 eV (19% of ωB97M-V's).", "of_which_eV": {"zero-point": -0.17, "spin–orbit": 0.0}, "dissociation_energy_of_Ti(CH2tBu)Cl3⁻_into_these_in_ωB97M-V_eV": 4.4}, {"ion pair": "e⁻ + Ti(CH2tBu)Cl3 → TiCl3⁻ + CH2tBu⁺ (rearranged) + e⁻", "eV": {"ωB97M-V": 6.22, "PBE0-D3(BJ)": 6.47, "r²SCAN-D4": 6.83, "B2GP-PLYP-D3(BJ)": 6.77}, "agreement": "They agree on its sign, and span 0.61 eV (10% of ωB97M-V's).", "of_which_eV": {"zero-point": -0.1, "spin–orbit": 0.0}}]}, {"parts": [{"species": "Ti(CH2tBu)Cl2", "name": "dichloro(neopentyl)titanium", "spins": {"Ti(CH2tBu)Cl2": "doublet", "Ti(CH2tBu)Cl2⁺": "singlet", "Ti(CH2tBu)Cl2⁻": "triplet"}, "in_ωB97M-V_eV": {"adiabatic ionisation energy, to Ti(CH2tBu)Cl2⁺ (rearranged)": 7.14, "adiabatic electron affinity, to Ti(CH2tBu)Cl2⁻ (rearranged)": 1.67}, "notes": ["Ti(CH2tBu)Cl2 has 1 further Ti–C contact at a bonding distance (2.52 Å).", "Ti(CH2tBu)Cl2⁺ has 1 new Ti–C contact at a bonding distance (2.41 Å).", "In the search's def2-SVP, the lowest form with the neutral's bonds is a triplet 1.1 eV higher, which may not be a minimum.", "Ti(CH2tBu)Cl2⁻ has 1 stretched or broken Ti–C bond (3.60 Å)."]}, {"species": "Cl", "name": "chlorine atom", "spins": {"Cl": "doublet", "Cl⁺": "triplet", "Cl⁻": "singlet"}, "in_ωB97M-V_eV": {"adiabatic ionisation energy": 12.99, "adiabatic electron affinity": 3.59}}], "thresholds": [{"bond dissociation energy at 0 K": "Ti(CH2tBu)Cl3 → Ti(CH2tBu)Cl2 + Cl", "eV": {"ωB97M-V": 4.05, "PBE0-D3(BJ)": 4.17, "r²SCAN-D4": 4.53, "B2GP-PLYP-D3(BJ)": 4.38}, "agreement": "They agree on its sign, and span 0.48 eV (12% of ωB97M-V's).", "of_which_eV": {"zero-point": -0.07, "spin–orbit": -0.04}}, {"dissociative ionisation": "e⁻ + Ti(CH2tBu)Cl3 → Ti(CH2tBu)Cl2⁺ (rearranged) + Cl + 2 e⁻", "eV": {"ωB97M-V": 11.19, "PBE0-D3(BJ)": 11.12, "r²SCAN-D4": 11.2, "B2GP-PLYP-D3(BJ)": 11.16}, "agreement": "They agree on its sign, and span 0.08 eV (1% of ωB97M-V's).", "of_which_eV": {"zero-point": -0.04, "spin–orbit": -0.04}, "dissociation_energy_of_Ti(CH2tBu)Cl3⁺_into_these_in_ωB97M-V_eV": 2.09}, {"dissociative ionisation": "e⁻ + Ti(CH2tBu)Cl3 → Ti(CH2tBu)Cl2 + Cl⁺ + 2 e⁻", "eV": {"ωB97M-V": 17.04, "PBE0-D3(BJ)": 17.15, "r²SCAN-D4": 17.56, "B2GP-PLYP-D3(BJ)": 17.27}, "agreement": "They agree on its sign, and span 0.52 eV (3% of ωB97M-V's).", "of_which_eV": {"zero-point": -0.07, "spin–orbit": -0.01}, "dissociation_energy_of_Ti(CH2tBu)Cl3⁺_into_these_in_ωB97M-V_eV": 7.94}, {"dissociative attachment": "e⁻ + Ti(CH2tBu)Cl3 → Ti(CH2tBu)Cl2⁻ (rearranged) + Cl", "eV": {"ωB97M-V": 2.38, "PBE0-D3(BJ)": 2.62, "r²SCAN-D4": 3.05, "B2GP-PLYP-D3(BJ)": 2.86}, "agreement": "They agree on its sign, and span 0.67 eV (28% of ωB97M-V's).", "of_which_eV": {"zero-point": -0.11, "spin–orbit": -0.04}, "dissociation_energy_of_Ti(CH2tBu)Cl3⁻_into_these_in_ωB97M-V_eV": 4.87}, {"dissociative attachment": "e⁻ + Ti(CH2tBu)Cl3 → Ti(CH2tBu)Cl2 + Cl⁻", "eV": {"ωB97M-V": 0.47, "PBE0-D3(BJ)": 0.65, "r²SCAN-D4": 0.96, "B2GP-PLYP-D3(BJ)": 0.88}, "agreement": "They agree on its sign, and span 0.49 eV (104% of ωB97M-V's).", "of_which_eV": {"zero-point": -0.07, "spin–orbit": 0.0}, "dissociation_energy_of_Ti(CH2tBu)Cl3⁻_into_these_in_ωB97M-V_eV": 2.96}, {"ion pair": "e⁻ + Ti(CH2tBu)Cl3 → Ti(CH2tBu)Cl2⁺ (rearranged) + Cl⁻ + e⁻", "eV": {"ωB97M-V": 7.61, "PBE0-D3(BJ)": 7.6, "r²SCAN-D4": 7.63, "B2GP-PLYP-D3(BJ)": 7.65}, "agreement": "They agree on its sign, and span 0.05 eV (1% of ωB97M-V's).", "of_which_eV": {"zero-point": -0.04, "spin–orbit": 0.0}}]}], "notes": ["In ωB97M-V the lowest dissociative ionisation here is e⁻ + Ti(CH2tBu)Cl3 → TiCl3 + CH2tBu⁺ (rearranged) + 2 e⁻, at 8.40 eV. It's the lowest in the other methods too.", "Of the thresholds given, the lowest whose ion keeps its own bonds is e⁻ + Ti(CH2tBu)Cl3 → TiCl3⁺ + CH2tBu + 2 e⁻, at 11.21 eV.", "In ωB97M-V the form found of Ti(CH2tBu)Cl3⁺ lies 0.71 eV above TiCl3 and CH2tBu⁺ (rearranged), so it's at best metastable, and a loose complex of those would be lower.", "In ωB97M-V the lowest dissociative attachment here is e⁻ + Ti(CH2tBu)Cl3 → TiCl3⁻ + CH2tBu, at -0.15 eV. It's the lowest in the other methods too."]}, "structures": [{"species": "Ti(CH2tBu)Cl3", "spin": "singlet", "in_ωB97X-D3(BJ)": {"parts": [{"part": "Ti", "count": 1, "Hirshfeld_charge_e": 0.43}, {"part": "CH2tBu", "count": 1, "distances_Å": {"Ti–C": 2.013}, "Hirshfeld_charge_e": 0.0}, {"part": "Cl", "count": 3, "distances_Å": {"Ti–Cl": 2.177}, "Hirshfeld_charge_e": -0.14}], "angles_degrees": {"C–Ti–Cl": [103, 107, 109], "Cl–Ti–Cl": [112, 113]}, "zero_point_energy_eV": 4.187, "atoms_Å": "Ti 0.000 0.000 0.000; C -2.748 1.921 2.848; C -1.340 1.451 2.437; C -0.329 2.562 2.753; C -0.982 0.182 3.226; C -1.355 1.167 0.923; H -3.498 1.135 2.664; H -2.774 2.172 3.921; H -3.046 2.818 2.281; H -0.581 3.490 2.215; H 0.693 2.270 2.473; H -0.334 2.786 3.832; H -1.035 0.377 4.309; H -1.671 -0.644 2.994; H 0.044 -0.157 3.002; H -2.257 0.592 0.621; H -1.351 2.098 0.325; Cl 1.991 0.604 0.638; Cl -0.344 0.406 -2.115; Cl -0.479 -2.064 0.513"}}, {"species": "Ti(CH2tBu)Cl3⁺", "spin": "doublet", "⟨S²⟩_in_ωB97M-V": 0.75, "starts_relaxed": {"by the learned potential": 24, "by DFT": 2}, "in_ωB97X-D3(BJ)": {"parts": [{"part": "Ti", "count": 1, "Hirshfeld_charge_e": 0.5, "Hirshfeld_spin": 0.3}, {"part": "CH2tBu", "count": 1, "distances_Å": {"Ti–C": 2.261}, "Hirshfeld_charge_e": 0.54, "Hirshfeld_spin": 0.72}, {"part": "Cl", "count": 3, "distances_Å": {"Ti–Cl": 2.125}, "Hirshfeld_charge_e": -0.01, "Hirshfeld_spin": -0.01}], "angles_degrees": {"C–Ti–Cl": [100, 109, 111], "Cl–Ti–Cl": [111, 114]}, "zero_point_energy_eV": 4.154, "atoms_Å": "Ti 0.000 0.000 0.000; C -2.815 1.989 2.791; C -1.349 1.525 2.383; C -0.366 2.658 2.693; C -1.015 0.237 3.148; C -1.576 1.326 0.933; H -3.559 1.196 2.631; H -2.751 2.207 3.869; H -3.120 2.903 2.262; H -0.627 3.579 2.150; H 0.665 2.377 2.433; H -0.386 2.882 3.770; H -1.043 0.431 4.230; H -1.728 -0.572 2.929; H 0.005 -0.115 2.917; H -2.263 0.515 0.611; H -1.540 2.192 0.255; Cl 1.943 0.553 0.659; Cl -0.282 0.468 -2.048; Cl -0.492 -2.031 0.390"}}, {"species": "Ti(CH2tBu)Cl3⁻", "spin": "doublet", "⟨S²⟩_in_ωB97M-V": 0.75, "starts_relaxed": {"by the learned potential": 24, "by DFT": 2}, "in_ωB97X-D3(BJ)": {"parts": [{"part": "Ti", "count": 1, "Hirshfeld_charge_e": 0.29, "Hirshfeld_spin": 0.91}, {"part": "CH2tBu", "count": 1, "distances_Å": {"Ti–C": 2.1}, "Hirshfeld_charge_e": -0.32, "Hirshfeld_spin": 0.02}, {"part": "Cl", "count": 1, "distances_Å": {"Ti–Cl": 2.301}, "Hirshfeld_charge_e": -0.3, "Hirshfeld_spin": 0.02}, {"part": "Cl", "count": 2, "distances_Å": {"Ti–Cl": 2.31}, "Hirshfeld_charge_e": -0.34, "Hirshfeld_spin": 0.03}], "angles_degrees": {"C–Ti–Cl": [104, 105, 110], "Cl–Ti–Cl": [107, 115]}, "zero_point_energy_eV": 4.136, "atoms_Å": "Ti 0.000 0.000 0.000; C -2.805 2.008 2.904; C -1.406 1.536 2.466; C -0.387 2.632 2.811; C -1.049 0.256 3.239; C -1.380 1.266 0.950; H -3.561 1.229 2.705; H -2.836 2.244 3.984; H -3.102 2.914 2.348; H -0.639 3.574 2.294; H 0.626 2.337 2.496; H -0.373 2.833 3.897; H -1.122 0.416 4.331; H -1.721 -0.574 2.964; H -0.020 -0.067 3.014; H -2.278 0.674 0.658; H -1.453 2.218 0.388; Cl 2.067 0.741 0.688; Cl -0.425 0.293 -2.252; Cl -0.468 -2.205 0.504"}}], "run_times": ["ωB97X-D3(BJ) relaxations of a neutral species, with its vibrations, and its single points in four functionals and with spin–orbit coupling, and its ions at that structure, its Hartree–Fock orbitals and its dipole in small fields, in PySCF, 3 runs (19 to 20 atoms): 1,136 to 3,350 s each on 8 vCPUs (AMD EPYC).", "search over the ions' shapes, conformers and spins, with the learned potential OrbMol-v2, 4 runs (4 to 20 atoms): 21 to 210 s each on 4 vCPUs (AMD EPYC).", "ωB97X-D3(BJ) relaxations of a cation, with its vibrations, and its single points in four functionals and with spin–orbit coupling, in PySCF, 2 runs (19 to 20 atoms): 893 to 2,384 s each on 8 vCPUs (AMD EPYC).", "ωB97X-D3(BJ) relaxations of an anion, with its vibrations, and its single points in four functionals and with spin–orbit coupling, in PySCF, 2 runs (19 to 20 atoms): 4,108 to 4,563 s each on 8 vCPUs (AMD EPYC).", "ωB97X-D3(BJ) relaxations of a neutral species, with its vibrations, and its single points in four functionals and with spin–orbit coupling, and its ions at that structure, its Hartree–Fock orbitals and its dipole in small fields, in PySCF, 3 runs (1 to 16 atoms): 20 to 777 s each on 4 vCPUs (AMD EPYC).", "ωB97X-D3(BJ) relaxations of a cation, with its vibrations, and its single points in four functionals and with spin–orbit coupling, in PySCF, 3 runs (1 to 16 atoms): 14 to 594 s each on 4 vCPUs (AMD EPYC).", "ωB97X-D3(BJ) relaxations of an anion, with its vibrations, and its single points in four functionals and with spin–orbit coupling, in PySCF, 3 runs (1 to 16 atoms): 13 to 838 s each on 4 vCPUs (AMD EPYC).", "search over shapes, conformers and spins, with the learned potential OrbMol-v2 (19 atoms): 53 s on 4 vCPUs (Intel Xeon)."]}